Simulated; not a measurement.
{"formula": "La2FeB10", "space_group": "Pbam", "property": "Bader charges", "method": {"name": "r²SCAN, with Bader's analysis of the density", "program": "our DFT code", "known_error": "In our tests on over 100 crystals, our DFT code's and VASP's mean charges of an element differed by 0.01 e in the median, and by about 0.3 e at most, in perchlorates, where our DFT code's match a calculation with all the electrons."}, "notes": ["A Bader charge is not an oxidation state: in a salt it's usually smaller, and in an alloy it also counts how the atoms share the space.", "Our own script averages the atoms' charges, and gives any maximum of the density on a bond between two like atoms of a non-metal or metalloid to those atoms.", "Electrons between the atoms, as in an electride, count as an atom's unless the density has a maximum there.", "The remaining notes are on the crystal's structure and ground state.", "r²SCAN can give a metal moments that are too large, or that the real one lacks, and can choose the wrong order."], "values": {"mean_charges_e": {"La": 1.73, "Fe": 0.31, "B": -0.38}, "mean_basin_volumes_Å3": {"La": 18.7, "Fe": 10.9, "B": 8.8}}, "structure": {"cell": {"a": 5.694, "b": 11.345, "c": 4.229}, "sites": [["La", "4g", 0.1989, 0.3645, 0], ["Fe", "2b", 0, 0, 0.5], ["B", "4h", 0.0374, 0.1869, 0.5], ["B", "4h", 0.1286, 0.5409, 0.5], ["B", "4h", 0.1545, 0.697, 0.5], ["B", "8i", 0.2023, 0.1127, 0.2033]], "relaxed_in": "r²SCAN", "starting_structure": "a calculated one from the Alexandria database"}, "ground_state": {"method": "r²SCAN", "program": "our DFT code", "energy_above_hull_meV_per_atom": 0, "magnetic_order": "antiferromagnetic"}, "run_times": {"this_property": ["Our DFT code, r²SCAN single point with Bader charges (52 atoms, 180 k-points, spin-polarised): 7.4 min on 16 vCPUs (AMD EPYC)."]}}